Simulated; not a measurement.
{"formula": "La3Se4", "space_group": "I-43d", "property": "sound speeds, the Debye temperature, and rough estimates of the thermal conductivity", "method": {"name": "Christoffel's equation for sound, starting from the crystal as relaxed in r²SCAN+rVV10", "program": "dft", "run_in": "r²SCAN+rVV10", "by_quantity": ["Debye temperature, longitudinal speed of sound, transverse speed of sound: r²SCAN+rVV10, from the elastic constants"], "in_general": "The elastic constants, from strained cells in the ground state's own method, give the speeds and the Debye temperature. Cahill's model gives the conductivity of a glass, and Slack's formula a rough one for the crystal, with no scattering calculated and the anharmonicity guessed from Poisson's ratio. In our test on 51 measured crystals, with r²SCAN's elastic constants, Slack's was typically off by a factor of 2.6, either way. The ground state's own program gives the stresses. Our own scripts fit the elastic constants to them, and apply the published formulas."}, "caution": "Some of these results are doubtful; see the notes after them.", "structure": {"cell": {"a": 9.057}, "sites": [["La", "12a", 0.375, 0, 0.25], ["Se", "16c", 0.0752, 0.0752, 0.0752]], "relaxed_in": "r²SCAN+rVV10", "starting_structure": "a measured one from the Crystallography Open Database"}, "values": {"longitudinal_sound_speed_of_a_polycrystal_in_km/s": 4.08, "shear_sound_speed_of_a_polycrystal_in_km/s": 2.05, "Debye_mean_of_the_sound_speeds_in_km/s": 2.3, "highest_sound_speed_in_any_direction_in_km/s": 4.1, "lowest_sound_speed_in_any_direction_in_km/s": 2.03, "acoustic_impedance_of_a_polycrystal_in_MRayl": 26.7, "Debye_temperature_from_the_elastic_constants_in_K": 229, "least_lattice_thermal_conductivity_at_300_K_by_Cahill's_model_in_W/(m_K)": 0.49, "lattice_thermal_conductivity_at_300_K_by_Slack's_formula_in_W/(m_K)": null}, "notes_on_the_results": {"notes": ["Sound, from the elastic constants by the DFT code's r²SCAN+rVV10: in a polycrystal 4.08 km/s lengthwise and 2.05 in shear, from a bulk modulus of 72.5 GPa, a shear modulus of 27.5 GPa and a density of 6.55 g/cm³. Its acoustic impedance is 26.7 MRayl.", "The three waves' speeds in km/s are 4.10, 2.03 and 2.03 along a. Over all directions they range from 2.03 to 4.10.", "Debye temperature: 229 K, from a mean speed of 2.30 km/s, which is over the single crystal's directions and weights the slowest waves most.", "Cahill's model gives 0.49 W/(m K) at 300 K for the conductivity that its lattice would have as a glass, which is roughly the least that it could have.", "In r²SCAN+rVV10 it is a metal, whose electrons carry and scatter heat, so Slack's estimate is left out.", "A strain moves atoms by up to 0.08 Å, so a constant may depend on the strain's size."]}, "run_times": {"this_calculation": ["r²SCAN+rVV10 relaxation in a fixed cell for the elastic constants, 3 runs (14 atoms, 9×9×9 k-mesh): from 20 s (1 step) to 4.2 min (6 steps) on 16 vCPUs (AMD EPYC), summing to 8.3 min.", "r²SCAN+rVV10 single point for the elastic constants (14 atoms, 9×9×9 k-mesh): 11 s on 16 vCPUs (AMD EPYC).", "Together these used 2.3 vCPU-hours."]}}